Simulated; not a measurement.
{"formula": "LaMg3P3", "space_group": "R-3", "property": "electric field gradients and quadrupole couplings", "method": {"name": "r²SCAN", "program": "dft", "known_error": "In our tests on 74 crystals, 83 quadrupole couplings of various elements lay typically 10% from the measured ones, and within 25% four times in five, though small ones can be far off."}, "notes": ["The gradients are for atoms at rest. Vzz is the tensor's principal value of largest size. A coupling is the size of eQVzz/h, for the isotope's tabulated quadrupole moment Q (Stone, IAEA, INDC(NDS)-0833, 2021).", "The remaining notes are on the crystal's structure and ground state.", "The gap in r²SCAN is typically 20 to 30% too narrow, by our tests."], "caution": "Some of these results are doubtful; see the notes after them.", "values": {"sites": {"La": {"Vzz_1e21_V_per_m2": -2.42, "asymmetry": 0.0, "Vzz_axis": "along c", "isotope": "139La", "quadrupole_coupling_size_MHz": 12.1, "highest_NQR_line_MHz": 2.59}, "Mg": {"Vzz_1e21_V_per_m2": -0.76, "asymmetry": 0.46, "isotope": "25Mg", "quadrupole_coupling_size_MHz": 3.64, "highest_NQR_line_MHz": 1.05}, "P": {"Vzz_1e21_V_per_m2": -1.4, "asymmetry": 0.99}}}, "structure": {"cell": {"a": 7.425, "c": 21.057}, "sites": [["La", "6c", 0, 0, 0.167], ["Mg", "18f", 0.008, 0.3148, 0.621], ["P", "18f", 0.0047, 0.3548, 0.413]], "relaxed_in": "r²SCAN", "starting_structure": "a calculated one from the Alexandria database"}, "ground_state": {"method": "r²SCAN", "program": "dft", "energy_above_hull_meV_per_atom": 38, "magnetic_order": "none"}, "notes_on_the_results": {"notes": ["Where the asymmetry is near 1, Vzz's sign and axis say little.", "The remaining notes are on the crystal's structure and ground state.", "Another structure of this formula, one built by analogy with a form of LaZn₃P₃, in space group P6_3/mmc, lies 19 meV per atom below the crystal."]}, "run_times": {"this_property": ["r²SCAN single point with electric field gradients (14 atoms, 5×5×5 k-mesh): 11 s on 4 vCPUs (AMD EPYC)."]}}